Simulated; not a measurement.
{"material": "amorphous As₄₉Sb₁₆S₂₂Se₁₃", "family": "infrared chalcogenide glasses", "design": {"base": "As", "second": "Se", "second_percent": 13, "third": "S", "third_percent": 22, "fourth": "Sb", "fourth_percent": 16}, "nominal_atomic_percent": {"As": 49.0, "S": 22.0, "Sb": 16.0, "Se": 13.0}, "method": "One cell of this glass, which learned potentials quenched from the melt and DFT then relaxed. One cell's values scatter about the glass's. The melts were cooled under a load, which was chosen to bring six trial glasses near their measured densities. So fast a quench leaves more disorder than a real glass has, and the composition may really crystallise or unmix. VASP then calculated the cells in r²SCAN+rVV10 at one k-point, without spin. A cell counts as relaxed if no force is over 0.15 eV/Å. A learned potential proposes how the ions follow a strain or a field, and directions in which it slides are pinned. That can leave one cell's modulus a fifth too high. The moduli are Voigt's averages, an upper bound. Neighbours are counted within 0.4 Å of the sum of their covalent radii but not across four-membered rings, and their means are over the atoms. The mean bond length averages each kind of bond's median. The formation energy is from the elements' crystals and molecules, whose runs had their own cutoff and k-meshes, with no correction. The electrons' responses are plain r²SCAN's. The spectrum is of independent electrons on a finer mesh, with the empty bands raised by HSE06's shift. Tauc's line is fitted where α is 100,000 to 400,000 per cm. The index is at 1550 nm, from that spectrum alone. The index leaves out the defects' absorption, below the Tauc gap or under 0.25 eV in r²SCAN. A nearly gapless cell's index can be a fifth from the others'.", "check_against_measurements": {"summary": "Against measurements on chalcogenide films and glasses, this method's mean error, and its root-mean-square error in a change, were: density 3% low and 4% (32 cases, and 1 with no value); Young's modulus 14% low and 20% (32 cases); index 7% high and 11% (18 cases); dielectric constant κ 4% high and 24% (8 cases, and 2 with no value); Tauc gap 22% low and 29% (27 cases). Over amorphous materials of all sorts, they were 1% high and 2% for 50 bond lengths, and 1% high and 13% for 53 coordination numbers. Between like materials the Tauc gap did no better than predicting no change. There were too few cases to judge dielectric constant κ. No formation energy or thermal conductivity was compared.", "properties": {"density": {"bar": "met", "least_change_taken_as_resolved": "10%"}, "Young's modulus": {"bar": "missed, with an error in a change of 20%, against a bar of 13% and 44% for predicting no change", "least_change_taken_as_resolved": "22%"}, "refractive index": {"bar": "missed, with an error in a change of 11%, against a bar of 3.5% and 22% for predicting no change", "least_change_taken_as_resolved": "13%"}, "mean bond length": {"bar": "missed, with an error in a change of 2.7% among films, against a bar of 2% and 22% for predicting no change", "least_change_taken_as_resolved": "4%"}, "mean coordination number": {"bar": "missed, with an error in a change of 13% (15% among films), against a bar of 10% and 69% for predicting no change", "least_change_taken_as_resolved": "17%"}}, "failed": {"Tauc gap, between like materials": "an error in a change of 29%, against a bar of 9% and 24% for predicting no change"}}, "atoms_in_the_cell": {"As": 50, "S": 22, "Sb": 16, "Se": 13}, "density_g_per_cm3": 4.569, "youngs_modulus_gpa": 23.876, "mean_coordination": 2.673, "mean_bond_length_angstrom": 2.492, "formation_energy_ev_per_atom": 0.004, "bulk_modulus_gpa": 19.152, "shear_modulus_gpa": 9.238, "failures": [], "structure_from_the_learned_potential": {"cubic_cell_side_angstrom": 13.894, "positions_angstrom": {"As": [[4.644, 10.759, 4.51], [6.541, 9.794, 3.263], [6.638, 12.358, 11.537], [10.843, 3.478, 8.976], [10.558, 4.469, 3.499], [1.639, 2.086, 3.215], [7.394, 7.636, 8.929], [11.829, 10.442, 13.336], [12.599, 12.142, 5.451], [9.369, 0.728, 6.853], [6.625, 10.379, 6.787], [3.01, 3.354, 4.815], [3.838, 12.296, 13.698], [4.255, 13.087, 11.357], [9.787, 3.549, 12.532], [10.776, 5.86, 12.591], [10.629, 8.894, 10.12], [2.122, 7.873, 7.638], [1.008, 10.284, 0.53], [13.8, 4.876, 6.169], [6.277, 11.852, 0.072], [4.001, 8.916, 1.456], [0.524, 4.232, 2.563], [12.754, 3.651, 4.274], [1.081, 2.753, 6.67], [8.502, 0.953, 9.225], [4.432, 7.115, 7.045], [0.554, 7.899, 0.361], [10.842, 10.684, 6.561], [4.829, 1.531, 11.994], [2.564, 10.539, 2.642], [10.87, 1.176, 9.946], [3.16, 9.98, 13.252], [7.067, 0.271, 0.654], [1.684, 5.421, 4.446], [6.6, 7.681, 4.6], [13.331, 4.352, 11.222], [10.794, 2.737, 6.631], [3.453, 9.419, 9.008], [10.685, 12.198, 0.786], [8.101, 10.942, 4.808], [8.363, 3.42, 9.038], [13.76, 1.475, 4.938], [11.492, 13.83, 7.858], [9.27, 4.401, 5.602], [4.058, 4.726, 7.609], [7.223, 0.808, 12.125], [1.861, 4.109, 11.796], [5.053, 13.027, 3.748], [9.784, 6.611, 0.827]], "S": [[6.428, 8.804, 10.608], [4.338, 7.313, 4.773], [1.595, 6.359, 9.258], [12.35, 1.762, 1.532], [10.076, 6.144, 6.798], [10.737, 11.82, 8.557], [1.509, 2.751, 13.584], [8.427, 9.376, 7.925], [6.757, 12.385, 7.803], [13.344, 7.562, 2.353], [2.022, 11.061, 6.228], [1.49, 13.832, 8.007], [5.918, 4.247, 6.418], [4.274, 0.335, 5.601], [12.583, 8.22, 11.074], [12.285, 9.013, 7.126], [12.771, 5.046, 13.307], [2.271, 2.663, 10.122], [4.918, 3.876, 0.715], [9.987, 8.273, 4.044], [12.992, 10.577, 3.852], [0.288, 13.339, 13.196]], "Sb": [[5.301, 4.425, 3.079], [13.191, 1.739, 13.071], [13.018, 6.397, 9.445], [12.818, 13.244, 2.074], [12.569, 12.375, 11.6], [4.571, 1.405, 0.784], [9.386, 10.069, 12.234], [11.752, 7.268, 5.38], [9.386, 2.19, 2.5], [11.145, 8.667, 1.86], [0.195, 1.746, 9.161], [0.438, 11.581, 8.073], [6.331, 1.778, 6.453], [4.259, 7.634, 10.903], [4.359, 12.976, 7.968], [1.128, 9.333, 4.596]], "Se": [[8.321, 8.27, 13.782], [7.184, 6.259, 2.741], [6.876, 2.376, 3.572], [2.661, 6.967, 1.083], [7.83, 4.129, 11.258], [11.017, 13.317, 4.082], [4.987, 1.484, 8.712], [9.377, 6.848, 10.15], [10.548, 13.638, 12.723], [8.301, 3.483, 0.531], [7.434, 13.11, 4.094], [4.949, 5.302, 9.819], [1.628, 10.493, 10.141]]}}, "structure_relaxed_by_dft": {"cubic_cell_side_angstrom": 13.923, "positions_angstrom": {"As": [[4.626, 10.909, 4.432], [6.579, 9.869, 3.312], [6.972, 12.332, 11.569], [10.748, 3.569, 8.968], [10.58, 4.519, 3.567], [1.51, 1.991, 3.228], [7.287, 7.665, 9.107], [11.952, 10.487, 13.553], [12.584, 12.183, 5.454], [9.252, 0.794, 6.889], [6.551, 10.399, 7.009], [3.022, 3.419, 4.525], [3.894, 12.194, 13.529], [4.616, 13.059, 11.282], [9.739, 3.597, 12.512], [10.784, 5.893, 12.627], [10.643, 8.973, 10.185], [2.072, 7.82, 7.581], [1.148, 10.06, 0.146], [13.835, 4.809, 6.27], [6.346, 11.881, 0.06], [4.205, 8.987, 1.487], [0.454, 4.184, 2.65], [12.745, 3.556, 4.425], [1.169, 2.748, 6.78], [8.379, 1.059, 9.255], [4.405, 7.056, 6.984], [0.777, 7.692, 0.329], [10.853, 10.678, 6.594], [5.063, 1.517, 11.867], [2.783, 10.663, 2.633], [10.75, 1.254, 9.957], [3.411, 9.791, 13.17], [7.081, 0.28, 0.693], [1.606, 5.469, 4.451], [6.575, 7.735, 4.605], [13.283, 4.356, 11.236], [10.645, 2.819, 6.635], [3.467, 9.325, 8.936], [10.709, 12.287, 0.844], [8.049, 10.926, 5.019], [8.255, 3.538, 9.049], [13.834, 1.408, 5.149], [11.393, 0.003, 7.89], [9.157, 4.543, 5.596], [3.979, 4.661, 7.533], [7.448, 0.816, 12.198], [1.788, 4.118, 11.772], [5.224, 13.105, 3.491], [9.824, 6.565, 0.87]], "S": [[6.286, 8.594, 10.934], [4.303, 7.305, 4.726], [1.537, 6.309, 9.207], [12.316, 1.845, 1.495], [10.044, 6.23, 6.874], [10.713, 11.853, 8.576], [1.521, 2.856, 13.644], [8.296, 9.47, 8.181], [6.662, 12.423, 8.014], [13.528, 7.662, 2.365], [1.993, 11.042, 6.242], [1.436, 13.779, 8.016], [5.825, 4.097, 6.356], [4.19, 0.484, 5.096], [12.658, 8.326, 11.069], [12.424, 9.031, 7.073], [12.751, 4.994, 13.34], [2.178, 2.593, 10.164], [4.913, 3.847, 0.55], [10.135, 8.373, 4.092], [13.019, 10.701, 3.779], [0.407, 13.43, 13.384]], "Sb": [[5.262, 4.54, 2.92], [13.279, 1.756, 13.116], [12.995, 6.471, 9.472], [12.852, 13.389, 2.11], [12.817, 12.322, 11.744], [4.591, 1.403, 0.64], [9.536, 10.123, 12.384], [11.789, 7.218, 5.45], [9.367, 2.273, 2.522], [11.261, 8.619, 1.863], [0.129, 1.693, 9.048], [0.415, 11.494, 8.087], [6.111, 1.569, 6.302], [4.061, 7.491, 10.874], [4.26, 12.882, 8.45], [1.147, 9.43, 4.467]], "Se": [[8.44, 8.361, 0.033], [7.307, 6.427, 2.742], [6.933, 2.526, 3.55], [2.941, 6.966, 1.261], [7.725, 4.195, 11.301], [11.062, 13.512, 4.146], [4.738, 1.502, 8.523], [9.302, 6.945, 10.322], [10.726, 13.605, 12.709], [8.291, 3.492, 0.505], [7.512, 13.122, 4.289], [4.892, 5.205, 9.74], [1.733, 10.503, 10.148]]}}, "run_times": ["melt and quench on a learned NEP in LAMMPS, and an anneal on PET-MAD-S 1.6, 6 runs (99 to 101 atoms): 826 to 1,310 s each on 4 vCPUs (AMD EPYC, Intel Xeon).", "r²SCAN+rVV10 relaxation in VASP, 6 runs (99 to 101 atoms): 473 to 944 s each on 16 vCPUs (AMD EPYC, Intel Xeon).", "r²SCAN response to a field in VASP, with no result: 4,460 s on 16 vCPUs (AMD EPYC).", "r²SCAN+rVV10 elastic constants in VASP, 6 runs (99 to 101 atoms): 581 to 1,004 s each on 16 vCPUs (AMD EPYC, Intel Xeon).", "HSE06 levels in VASP, 4 runs (99 to 101 atoms): 143 to 233 s each on 16 vCPUs (AMD EPYC, Intel Xeon).", "r²SCAN optical spectrum in VASP, 4 runs (99 to 101 atoms): 532 to 679 s each on 16 vCPUs (AMD EPYC, Intel Xeon).", "r²SCAN response to a field in VASP, 3 runs (99 to 101 atoms): 2,484 to 4,736 s each on 16 vCPUs (AMD EPYC).", "r²SCAN+rVV10 force constants in VASP, 2 runs (101 atoms): 449 to 452 s each on 16 vCPUs (Intel Xeon)."]}